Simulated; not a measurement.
{"title": "Nb dissolved in PtAl₂", "series": ["Guests in PtAl₂, on the Al site", "Guests in PtAl₂, on the Pt site", "Nb in intermetallic compounds, on a host atom's site"], "method": "Plane-wave PAW DFT in our DFT code, in a neutral periodic cell of the ideal crystal, of fixed size, at 0 K, with no zero-point energy or spin–orbit coupling. The learned potential PET-OMat-S 1.0 proposed starting structures, and gives none of the values. r²SCAN relaxed them with quicker settings: a 2×2×2 k-mesh, a smearing of 0.2 eV, coarser grids, larger cores for a host's late metals, and plane waves that fade out around 390 eV. r²SCAN's energies are single points at those structures, on a 6×6×6 mesh (interpolated from a coarser one) with that cutoff at 570 eV and a search for lower electronic and magnetic states, and are extrapolated from a smearing of 0.1 eV to none. PBEsol, RPBE and optB86b-vdW gave single points on the coarse mesh, with spin only where r²SCAN has moments and with those structures stretched to each one's own lattice, and take r²SCAN's correction for the mesh.", "definitions": "A solution energy is that of putting one guest atom in the crystal, and is positive where that costs energy. The guest comes from body-centred cubic Nb. A removed host atom goes to a reservoir at either of two limits. Each is where the host meets that pure element (face-centred cubic Pt; face-centred cubic Al) or, if that comes first, where the other element's vacancies cost nothing. Each method has its own limits, which are named as in r²SCAN. These are outer bounds, which ignore antisites, the host's other compounds and any that the guest would form. A relaxation volume is by how much the defect would swell a free crystal, from the cell's pressure. The strain energy is roughly what that swelling would take off the solution energy, and hasn't been taken off. A route's highest saddle includes the making of any vacancy, and so is its activation energy in equilibrium, along its easiest direction. Routes and sites that aren't listed aren't compared, and may be lower.", "known_errors": "These solution energies haven't been checked against measurements. In compounds, activation energies were on average 51% off the measured ones, and 9 of 10 were too high. That misses our mark for the values. In tests, a final mesh 1.6 times as dense moved 9 solution energies by 0.03 eV on average (0.9% of their size, and 0.06 eV at most). Cells of twice the size moved 15 solution energies by 0.05 eV on average (1.4% of their size, and 0.19 eV at most). VASP in our DFT code's place moved 9 solution energies by 0.01 eV on average (0.3% of their size, and 0.03 eV at most).", "host": {"name": "PtAl₂", "structure": "fluorite", "space_group": "Fm-3m (225)", "r²SCAN lattice constants, Å": [5.906, 5.906, 5.906], "r²SCAN bulk modulus, GPa": 141, "supercell": "96 sites, at least 11.81 Å from their images", "formation energy, eV per atom": {"r²SCAN": -0.97, "PBEsol": -0.87, "RPBE": -0.88, "optB86b-vdW": -0.88}, "r²SCAN mean Bader charges, e": {"Pt": -4.03, "Al": 2.02}, "r²SCAN chemical potentials, in eV from the pure elements'": {"Pt-rich": {"Pt": 0.0, "Al": -1.45}, "Al-rich": {"Pt": -2.9, "Al": 0.0}}}, "sites": {"on the Pt site": {"solution energy, eV": {"against pure Pt": {"r²SCAN": 4.87, "PBEsol": 4.69, "RPBE": 4.51, "optB86b-vdW": 4.62}, "Pt-rich": {"r²SCAN": 4.87, "PBEsol": 4.69, "RPBE": 4.51, "optB86b-vdW": 4.62}, "Al-rich": {"r²SCAN": 1.97, "PBEsol": 2.09, "RPBE": 1.88, "optB86b-vdW": 1.96}}, "agreement": "r²SCAN, PBEsol, RPBE and optB86b-vdW put its value against pure Pt from 4.51 to 4.87 eV, a spread of 7% of r²SCAN's value.", "in r²SCAN": {"guest's nearest atoms' distances, Å": {"Al": [2.63, 2.63, 2.63, 2.63, 2.84, 2.84, 2.84, 2.84]}, "guest's Bader charge, e": -0.87, "guest's Bader volume, Å³": 25.9, "guest's moment, μB": 0.0, "relaxation volume, Å³": 5.2, "those distances in the perfect crystal, Å": {"Al": [2.56, 2.56, 2.56, 2.56, 2.56, 2.56, 2.56, 2.56]}, "guest's distance from the site, Å": 0.78, "largest move of a host atom, Å": 0.43, "strain energy of the fixed cell, eV": 0.01, "atoms around the guest (x y z from it, Å)": "Al -1.77 1.77 0.81; Al 1.77 -1.77 0.81; Al 1.77 1.77 0.81; Al -1.77 -1.77 0.81; Al -1.40 1.40 -2.04; Al 1.40 1.40 -2.04; Al -1.40 -1.40 -2.04; Al 1.40 -1.40 -2.04"}}, "on the Al site": {"solution energy, eV": {"against pure Al": {"r²SCAN": 1.46, "PBEsol": 1.51, "RPBE": 1.4, "optB86b-vdW": 1.54}, "Pt-rich": {"r²SCAN": 0.01, "PBEsol": 0.21, "RPBE": 0.08, "optB86b-vdW": 0.21}, "Al-rich": {"r²SCAN": 1.46, "PBEsol": 1.51, "RPBE": 1.4, "optB86b-vdW": 1.54}}, "agreement": "r²SCAN, PBEsol, RPBE and optB86b-vdW put its value against pure Al from 1.40 to 1.54 eV, a spread of 10% of r²SCAN's value.", "in r²SCAN": {"guest's nearest atoms' distances, Å": {"Pt": [2.58, 2.58, 2.58, 2.58], "Al": [3.0, 3.0, 3.0, 3.0, 3.0, 3.0]}, "guest's Bader charge, e": 1.37, "guest's Bader volume, Å³": 14.9, "guest's moment, μB": 0.0, "relaxation volume, Å³": 5.4, "those distances in the perfect crystal, Å": {"Pt": [2.56, 2.56, 2.56, 2.56], "Al": [2.95, 2.95, 2.95, 2.95, 2.95, 2.95]}, "guest's distance from the site, Å": 0.0, "largest move of a host atom, Å": 0.05, "strain energy of the fixed cell, eV": 0.01, "atoms around the guest (x y z from it, Å)": "Pt 1.49 -1.49 -1.49; Pt 1.49 1.49 1.49; Pt -1.49 -1.49 1.49; Pt -1.49 1.49 -1.49; Al 0.00 -3.00 0.00; Al 3.00 0.00 0.00; Al 0.00 0.00 3.00; Al -3.00 0.00 0.00; Al 0.00 0.00 -3.00; Al 0.00 3.00 0.00"}}}, "compared": {"Pt-rich": {"lowest of these sites": {"r²SCAN": "Al site", "PBEsol": "Al site", "RPBE": "Al site", "optB86b-vdW": "Al site"}, "each route's highest saddle over the guest on its lowest site, eV": {"by Al vacancies": {"r²SCAN": 2.13, "PBEsol": 2.27, "RPBE": 1.84, "optB86b-vdW": 2.05}}}, "Al-rich": {"lowest of these sites": {"r²SCAN": "Al site", "PBEsol": "Al site", "RPBE": "Al site", "optB86b-vdW": "Al site"}, "each route's highest saddle over the guest on its lowest site, eV": {"by Al vacancies": {"r²SCAN": 3.58, "PBEsol": 3.57, "RPBE": 3.16, "optB86b-vdW": 3.38}}}}, "run_times": ["r²SCAN relaxation of the perfect supercell, in our DFT code (96 atoms): 54 s on 16 vCPUs (Intel Xeon).", "r²SCAN single points at the full cutoff, on the fine mesh with a search for lower electronic states, and on the coarse mesh, in our DFT code, 3 runs (96 atoms): 28 to 31 s each on one H100.", "single points in PBEsol, RPBE, optB86b-vdW, in our DFT code, 3 runs (96 atoms): 11 to 14 s each on one H100.", "relaxations of a reference crystal or molecule in each functional, in our DFT code, 8 runs (1 to 3 atoms): 6 to 15 s each on 8 vCPUs (AMD EPYC).", "a search for single sites' forms with the learned potential PET-OMat-S 1.0, which only proposes structures, 2 runs (96 atoms): 48 to 99 s each on 4 vCPUs (AMD EPYC).", "r²SCAN relaxations of one site, in our DFT code, 2 runs (96 atoms): 89 to 281 s each on 8 vCPUs (AMD EPYC 9755)."]}